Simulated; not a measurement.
{"formula": "BiRuO4", "space_group": "Cmcm", "property": "barrier to an ion's migration", "of": {"ion": "O", "charge": -2, "mechanism": "vacancy", "path": "the easiest"}, "method": {"name": "a search for hops in the learned potential PET-OMat, which gave no path to be calculated in r²SCAN", "program": "UPET 0.3.1 and ASE 3.30", "known_error": "For doubly charged ions in magnets we have compared only two barriers with measurements, and r²SCAN+U was within the measured range for Co in CoO, and 0.4 eV above it for Ni in NiO, where half of that came from a saddle that ended in a higher electronic state."}, "notes": ["Within one search, any second potential only recalculates the energies, with no atom moved, and its figures aren't given here.", "The values leave out spin–orbit coupling.", "The remaining notes are on the crystal's structure and ground state.", "The magnetic orders were compared without spin–orbit coupling, which is strong on Ru, and can change which is lowest.", "r²SCAN can choose the wrong magnetic order, or give one to a crystal that really has none."], "caution": "Some of these results are doubtful; see the notes after them.", "structure": {"cell": {"a": 3.853, "b": 14.692, "c": 5.498}, "sites": [["Bi", "4c", 0, 0.3149, 0.25], ["Ru", "4c", 0, 0.0854, 0.25], ["O", "4a", 0, 0, 0], ["O", "4c", 0, 0.5949, 0.25], ["O", "8f", 0, 0.188, 0.0145]], "relaxed_in": "r²SCAN", "starting_structure": "a calculated one from the Open Quantum Materials Database"}, "values": {"barrier_eV": null}, "ground_state": {"method": "r²SCAN", "program": "dft", "energy_above_hull_meV_per_atom": 16, "magnetic_order": "antiferromagnetic"}, "notes_on_the_results": {"notes": ["No barrier is given, since the perfect crystal is unstable in the learned potential PET-OMat: relaxed from small random shifts, its atoms end up to 0.7 Å from their sites, and its energy falls by 18 meV per atom, which is too far for the search to follow hops between those sites. That rests on structures that the potential relaxed and DFT didn't.", "The remaining notes are on the crystal's structure and ground state.", "The crystal lies 16 meV per atom above another structure of this formula, one from Alexandria in space group P2_1/c.", "Without a U, the gap in r²SCAN of a compound with moments on an open d shell can be several times too narrow."]}, "run_times": {"this_property": ["The learned potential PET-OMat, relaxations and nudged elastic bands for a vacancy's hops, unfinished (47 atoms): 18 s on 16 vCPUs (Intel Xeon)."]}}